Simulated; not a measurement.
{"formula": "HfGa", "space_group": "Cmcm", "property": "plasma frequency and Fermi velocity", "method": {"name": "r²SCAN", "program": "The DFT code and BoltzTraP2 26.3.1", "known_error": "In our tests on 28 metals, its plasma frequencies missed the measured ones by 13% in the median and were mostly too high, most of all in the magnets Fe and FeSn, at 1.7 and 2.6 times the measured."}, "notes": ["BoltzTraP2 interpolated the bands from 475 irreducible k-points. The sums over the Fermi surface are at 300 K, without spin–orbit coupling. The plasma frequency is Drude's, unscreened. All electrons are taken to have one mean free path λ, which isn't calculated. Correlations that make electrons heavier are left out."], "structure": {"cell": {"a": 3.893, "b": 10.055, "c": 3.773}, "sites": [["Hf", "4c", 0, 0.1432, 0.25], ["Ga", "4c", 0, 0.4183, 0.25]], "relaxed_in": "r²SCAN", "starting_structure": "a calculated one from the Alexandria database"}, "values": {"plasma_frequency_eV": 4.43, "rms_fermi_velocity_1e5_m_per_s": 5.54, "resistivity_times_mean_free_path_1e-16_ohm_m2": 14.1, "lowest_plasma_frequency_eV": 3.19, "highest_plasma_frequency_eV": 5.9, "resistivity_times_mean_free_path_along_best_axis_1e-16_ohm_m2": 7.61, "resistivity_times_mean_free_path_along_worst_axis_1e-16_ohm_m2": 30.5}, "ground_state": {"method": "r²SCAN", "program": "dft", "energy_above_hull_meV_per_atom": 0, "magnetic_order": "none"}, "notes_on_the_results": {"notes": ["The plasma frequency is 5.90 eV along c, 3.74 along b and 3.19 along a, with a root mean square of 4.43. On their own k-mesh, these sums have 0.45 states per eV and atom at the Fermi level.", "The resistivity times λ is 7.61 × 10⁻¹⁶ Ω m² along c, 20.8 along b and 30.5 along a, with a harmonic mean of 14.1."]}, "run_times": {"this_property": ["r²SCAN single point with band energies, 3 runs (4 atoms, 576 k-points): from 12 s (bands at 170 k-points) to 19 s (bands at 475 k-points) on 4 vCPUs (AMD EPYC), summing to 47 s.", "BoltzTraP2, band interpolation and Boltzmann transport, 2 runs (4 atoms, 3 bands): 4 s (170 irreducible k-points) and 5 s (475 irreducible k-points) on 4 vCPUs (AMD EPYC).", "Together these used 3.7 vCPU-minutes."]}}